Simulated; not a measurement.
{"formula": "Sr2HfSnO6", "space_group": "P2_1/c", "property": "Seebeck coefficient against doping and temperature", "of": {"carriers": "electrons"}, "method": {"name": "Boltzmann equation at a constant relaxation time, on HSE06's bands with spin–orbit coupling, as our own script fitted them to its levels and r²SCAN's", "program": "The DFT code and BoltzTraP2 26.3.1", "known_error": "In our only tests with gaps over 1 eV in r²SCAN, on three oxides and TiCoSb, whose gaps reach 2.2 eV, it fell short of all 14 measured coefficients, typically by a third. Our checks add no k-points between the lines that a note describes, so a value can occasionally be off by several times what they show, above all where many bands cross near an edge, as in a supercell."}, "notes": ["Each mass is that of one parabolic band with as many electrons and the same conductivity or Seebeck coefficient.", "The values without an axis are for grains of all orientations side by side. In so low a symmetry the axes are the conductivity's principal ones, which are found anew at each doping and temperature.", "While one sign of carrier conducts, the coefficient depends on how the relaxation time changes with energy, and not on its length. The second set of values has scattering in proportion to the density of states, which in doped crystals missed measurements by more, nearly always falling short, and sometimes had the wrong sign.", "Doping only moves the Fermi level in the static crystal's bands, which is crude at 10²¹ per cm³. Phonon drag and polarons are left out, and whether the crystal can be so doped or so heated isn't calculated.", "The remaining notes are on the crystal's structure and ground state.", "The gap in r²SCAN is typically 20 to 30% too narrow, by our tests."], "caution": "Some of these results are doubtful; see the notes after them.", "structure": {"cell": {"a": 5.745, "b": 5.762, "c": 9.949, "beta": 125.24}, "sites": [["Sr", "4e", 0.2556, 0.0246, 0.7504], ["Hf", "2a", 0, 0, 0], ["Sn", "2d", 0.5, 0, 0.5], ["O", "4e", 0.1854, 0.0128, 0.2508], ["O", "4e", 0.2549, 0.7189, 0.0346], ["O", "4e", 0.3156, 0.2202, 0.0341]], "relaxed_in": "r²SCAN", "starting_structure": "a calculated one from the Alexandria database"}, "values": {"net_doping_per_cm3": [1e+18, 1e+19, 1e+20, 1e+21], "seebeck_coefficient_microvolt_per_K": {"300 K": [-373, -186, -56, null], "600 K": [-468, -275, -121, -66], "900 K": [-543, -349, -184, -93]}, "seebeck_coefficient_with_scattering_by_density_of_states_microvolt_per_K": {"300 K": [-327, -147, -29, null], "600 K": [-414, -221, -53, -5], "900 K": [-463, -267, -86, -2]}, "seebeck_coefficient_by_axis_microvolt_per_K": {"best conducting": {"300 K": [-373, -186, -56, null], "600 K": [-469, -275, -121, -64], "900 K": [-543, -348, -183, -91]}, "second": {"300 K": [-373, -186, -56, null], "600 K": [-469, -275, -121, -69], "900 K": [-544, -349, -184, -96]}, "third": {"300 K": [-372, -185, -55, null], "600 K": [-468, -274, -120, -66], "900 K": [-543, -348, -184, -93]}}, "conductivity_over_relaxation_time_1e18_per_ohm_m_s": {"300 K": [0.071, 0.71, 6.9, null], "600 K": [0.07, 0.69, 6.7, 48], "900 K": [0.066, 0.66, 6.2, 45]}, "conductivity_over_relaxation_time_by_axis_1e18_per_ohm_m_s": {"best conducting": {"300 K": [0.073, 0.73, 7.1, null], "600 K": [0.072, 0.71, 6.9, 48], "900 K": [0.068, 0.67, 6.4, 46]}, "second": {"300 K": [0.07, 0.7, 6.8, null], "600 K": [0.069, 0.69, 6.6, 48], "900 K": [0.066, 0.65, 6.2, 45]}, "third": {"300 K": [0.07, 0.7, 6.8, null], "600 K": [0.069, 0.68, 6.5, 47], "900 K": [0.065, 0.64, 6.1, 45]}}, "fermi_level_above_the_conduction_band_bottom_eV": {"300 K": [-0.04, 0.03, 0.19, null], "600 K": [-0.15, -0.02, 0.17, 0.49], "900 K": [-0.28, -0.09, 0.13, 0.47]}, "conductivity_mass_in_electron_masses": {"300 K": [0.4, 0.4, 0.41, null], "600 K": [0.4, 0.41, 0.42, 0.59], "900 K": [0.43, 0.43, 0.45, 0.62]}, "seebeck_mass_in_electron_masses": {"300 K": [0.39, 0.39, 0.41, null], "600 K": [0.41, 0.42, 0.49, 1.1], "900 K": [0.49, 0.5, 0.6, 1.1]}, "highest_power_factor_over_relaxation_time_1e10_W_per_m_K2_s": {"300 K": 6.5, "600 K": 21, "900 K": 40}, "doping_at_that_power_factor_per_cm3": {"300 K": 6e+20, "600 K": 7e+20, "900 K": 8e+20}, "seebeck_coefficient_at_that_power_factor_microvolt_per_K": {"300 K": -45, "600 K": -76, "900 K": -101}, "with_a_coefficient_of_at_least_100_microvolt_per_K": {"highest_power_factor_over_relaxation_time_1e10_W_per_m_K2_s": {"300 K": 2.6, "600 K": 14}, "doping_at_that_power_factor_per_cm3": {"300 K": 2e+19, "600 K": 2e+20}, "seebeck_coefficient_at_that_power_factor_microvolt_per_K": {"300 K": -130, "600 K": -100}}, "gap_of_these_bands_eV": 5.96}, "ground_state": {"method": "r²SCAN", "program": "dft", "energy_above_hull_meV_per_atom": 0, "magnetic_order": "none"}, "notes_on_the_results": {"notes": ["The bands are r²SCAN's, corrected by a fit to HSE06's own levels at 38 k-points. Near the edges the fit misses a point that is left out of it by about 4 meV, on average.", "The bands have a gap of 5.96 eV, against a gap of 5.00 eV in r²SCAN with spin–orbit coupling.", "Within 0.3 eV of their bottom, the conduction bands have minima at Γ (one valley) and at Γ (one valley, 0.28 eV higher).", "The sums count the calculated bands' states within 1.2 eV of the band edges, with BoltzTraP2's limit on the Fermi function's argument (fd._FD_XMAX) set to 60. For the second set, our script finds the mean squared velocity at each energy in bins of 0.005 meV, on up to eight randomly shifted k-meshes.", "BoltzTraP2 interpolated the bands from 789 k-points that symmetry leaves distinct, and misses further points near the edges by about 1 meV. The crystal's lattice planes lie up to 8.1 Å apart, so each k-point near a band edge was put on a line of 12 across the zone, at right angles to those planes. As a check, the sums were repeated with lines of half as many, and with a Fourier series that is smoother from one line to the next, each time with other random shifts. That changes the given tables of Seebeck coefficients and conductivities by 1% or less, with a coefficient's size taken as at least 86 μV/K and at most 500.", "A null Seebeck coefficient at one doping is where the Fermi level would lie over 0.5 eV beyond the gap, which wasn't calculated.", "The highest power factor is sought among the dopings of 10¹⁷ to 10²¹ per cm³ that give the coefficient the carriers' own sign, and leave the Fermi level within 0.5 eV of the gap. At 300 and 600 K its coefficient is under 100 μV/K in size, so the carriers' own conduction of heat would leave a poor thermoelectric.", "The remaining notes are on the crystal's structure and ground state.", "Learned potentials relaxed some other structures of this formula and put them higher, and DFT didn't calculate them, so one may still be lower."]}, "run_times": {"this_property": ["r²SCAN+SOC single point with band energies, 8 runs (20 atoms, 36 k-points): from 13 s (bands at 8 k-points) to 89 s (bands at 72 k-points) on 16 vCPUs, summing to 4.8 min.", "Gaussian-process model of a hybrid's correction to the bands, 3 runs: 2 to 3 s each on 4 vCPUs (AMD EPYC), summing to 8 s.", "HSE06+SOC single point with band energies, 4 runs (20 atoms, 18 k-points, light settings): from 64 s (bands at 6 k-points) to 4.6 min (bands at 9 k-points) on 32 vCPUs, summing to 8.6 min.", "r²SCAN+SOC single point with band energies, 7 runs (20 atoms, 36 k-points): from 46 s (bands at 74 k-points) to 3.0 min (bands at 73 k-points) on 16 vCPUs (Intel Xeon), summing to 15 min.", "BoltzTraP2, band interpolation and Boltzmann transport, 3 runs (20 atoms, 18 bands): from 36 s (492 irreducible k-points) to 40 s (789 irreducible k-points) on 4 vCPUs (AMD EPYC), summing to 1.9 min.", "BoltzTraP2, band interpolation and search for valleys (20 atoms, 18 bands, 279 irreducible k-points): 5 s on 4 vCPUs (AMD EPYC).", "Together these used 10 vCPU-hours."]}}